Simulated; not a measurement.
{"formula": "Sc2Ni4Al3", "space_group": "Cmce", "property": "core-level shift in X-ray photoemission", "of": {"line": "Sc 2p", "reference": "scandium, in space group 194"}, "method": {"name": "r²SCAN without spin–orbit coupling, with a core electron lifted to the Fermi level on one atom in a supercell of 72 atoms, and the valence electrons relaxed (ΔSCF). Our own script subtracts the reference crystal's result", "program": "VASP 6.6.1", "known_error": "In our tests on 43 lines of metals it missed the measured shifts by 0.3 eV on average, and Pd's and Pt's in intermetallics were about 0.6 too high."}, "notes": ["A positive shift is a higher binding energy than the reference's. The initial-state part is from the level's depth in the ground state, and the screening part is positive where the hole is screened less well than in the reference. Satellites, vibrations and surfaces are left out.", "The level's depth is from the crystal's own cell, and the screening part from two runs of the supercell with the same settings, with the hole and without. There the hole's atom is a species of its own, and the others may have softer PAW files.", "The reference was calculated at its measured structure."], "structure": {"cell": {"a": 5.24, "b": 14.736, "c": 6.68}, "sites": [["Sc", "8f", 0, 0.1019, 0.4121], ["Ni", "8e", 0.25, 0.4281, 0.25], ["Ni", "8f", 0, 0.1678, 0.0157], ["Al", "4a", 0, 0, 0], ["Al", "8e", 0.25, 0.263, 0.25]], "relaxed_in": "r²SCAN", "starting_structure": "a calculated one from the Alexandria database"}, "values": {"binding_energy_from_the_fermi_level_eV": 398.66, "binding_energy_shift_eV": 0.36, "initial_state_part_eV": 0.1, "screening_part_eV": 0.26, "counted_from": "the Fermi level", "reference_counted_from": "the Fermi level"}, "ground_state": {"method": "r²SCAN", "program": "our DFT code", "energy_above_hull_meV_per_atom": 53, "magnetic_order": "none"}, "run_times": {"this_property": ["VASP, r²SCAN ground state with its core levels, 2 runs: 26 s (2 atoms, 5,200 k-points) and 13 min (18 atoms, 420 k-points) on 16 vCPUs.", "VASP, r²SCAN ΔSCF core-level binding energy from a ground state and a core-hole run, 2 runs: 11 min (36 atoms, 48 k-points) and 70 min (72 atoms, 32 k-points) on 16 vCPUs (Intel Xeon).", "Together these used 25 vCPU-hours.", "Its runs, timed or not, include those on its reference."]}}